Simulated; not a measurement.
{"fragment": "Ir(C2H4)Cp", "formula": "IrC7H9", "abbreviations": {"Cp": "cyclopentadienyl, C5H5"}, "face": "IrAl(110)", "about": "Part of a network of reactions for the thermal atomic layer deposition of IrAl on itself. The slab was cut from the crystal at rev-vdW-DF2's lattice (a = 3.006 Å), and is 6.5 Å thick, with its lowest 50% of atoms held and Al and Ir outermost. In rev-vdW-DF2 it had the lowest surface energy, by only 1 to 3%, of 8 endings of 5 low-index faces that aren't polar, each in its smallest cell, at chemical potentials midway between those of the film's equilibria with its two neighbouring solids. In rev-vdW-DF2's tests of this slab with Cl, CO and an adatom, a finer k-mesh than the energies' moved an energy of adsorption by up to 0.04 eV (2.2%), a wider cell (where the site was the same) by 0.02 eV (1.0%), and more held layers by 0.08 eV (4.1%), where the percentages are of those energies' mean size.", "method": "Plane-wave PAW DFT. rev-vdW-DF2 made the structures and vibrations, from starts that learned potentials proposed, and r²SCAN+rVV10, optB88-vdW and RPBE are single points on those structures. optB88-vdW is close kin to rev-vdW-DF2, so their agreement shows little, and RPBE has no dispersion, so it binds large fragments too weakly. A star marks what is adsorbed. Each fragment is alone in its cell on a clean face, where a film that grows is crowded and rough. Energies are electronic, with no zero-point energy unless they say so. The slab is Al32Ir32, with its lowest 32 atoms held, in a cell of 1.02 nm² by 25 Å, with a dipole correction. Its k-mesh is 2×2 shifted for structures and 3×3 for energies, which are extrapolated from a Gaussian smearing of 0.2 eV. Each energy had a search for lower electronic states. rev-vdW-DF2's also tested for a magnet, and the other methods have spin only where it found one. Free molecules and solids were relaxed in rev-vdW-DF2 too, in cells and meshes of their own, and each method has one cutoff for them and the slab. Atoms count as bonded within 1.22 times the sum of their covalent radii plus 0.1 Å, and hollows of different stacking aren't told apart. Wavenumbers are with the slab held still, so by the reduced mass the stretch of a bond to one of its atoms is too low, by up to about half where that atom is much the lighter.", "search": "The learned potential PET-MAD relaxed 112 starts, which were made by docking it at random sites. It then tried 96 changes to the lowest. Another learned potential relaxed 144 more starts. DFT relaxed 5 of the proposed structures.", "known_errors": ["Against 9 binding energies of H, O and small molecules on Ru, Rh and Ir, derived from measurements, the mean absolute error was 0.33 eV (29% of the mean size) in rev-vdW-DF2, 0.49 (43%) in r²SCAN+rVV10, 0.33 (29%) in optB88-vdW and 0.29 (25%) in RPBE. In rev-vdW-DF2, all of them were too strong. RPBE's error is mostly that of NH₃ and two alkanes, which it binds too weakly or not at all. In rev-vdW-DF2, 7 differences between them of over 0.2 eV (0.61 on average) were 25% off, and 100% had the right sign. So rev-vdW-DF2 missed our pass mark (0.2 eV and 25%, with differences under 50% off and 85% right in sign). Trends between faces are barely tested. No measured case had a halogen, a precursor or a large ligand, or was on Mo or a compound.", "In all 26 whole reactions that were checked against tabulated enthalpies (of metal halides, carbonyls and RuO₄), all four methods put the way from the gaseous precursor to the film too far uphill, by a mean 1.6 to 1.9 eV a molecule (47% to 57% of the mean size). Their spread doesn't show this error, and how it's shared among the steps is unknown.", "A random 75 early fragments were searched again, about three times as hard and from another seed. In rev-vdW-DF2 that found a state over 0.1 eV lower (3% of a mean formation energy) in 6 of them, by at most 0.8 eV. The larger ones among them had had about 50 to 65 starts on PET-MAD, where later ones have 112."], "first_starts_that_became_something_else_on_PET-MAD": {"Ir(CH2CH)(Cp)* + H*": 8, "Ir(cyclo[CCHCHCHCH])(C2H4)* + H*": 3, "Ir(Cp)* + C2H4*": 1, "IrH(CH2CH)(Cp)*": 1}, "formation_energy_eV": {"reaction": "Ir(solid) + 7 CH4(g) → Ir(C2H4)(Cp)* + 9.5 H2(g)", "rev-vdW-DF2": 6.81, "r²SCAN+rVV10": 7.42, "optB88-vdW": 6.88, "RPBE": 9.05, "range": "2.24 eV, 30% of their mean size (0.61 eV without RPBE)", "signs": "agree"}, "in_rev-vdW-DF2": {"bonded": "Ir to 2 Al and 2 Ir; C to 1 Ir (×2); C to 1 Al and 1 Ir", "bonds_to_the_slab_Å": {"Ir1–Al(s)": [2.41, 2.49], "Ir1–Ir(s)": [2.77, 2.87], "C10–Ir(s)": [2.25], "C12–Ir(s)": [2.22], "C12–Al(s)": [2.41], "C14–Ir(s)": [2.24]}, "own_bonds_Å": {"Ir1–C2": 2.15, "Ir1–C5": 2.2, "C2–C5": 1.41, "Ir1–C8": 2.17, "C8–C10": 1.49, "C10–C12": 1.52, "C12–C14": 1.45, "Ir1–C16": 2.18, "C8–C16": 1.44, "C14–C16": 1.5}, "bader_charge_e": -1.13, "bader_charges_e": {"Ir1": -0.56, "C2": -0.1, "C5": -0.1, "C8": -0.09, "C10": -0.14, "C12": -0.27, "C14": -0.1, "C16": -0.07}, "work_function_eV": {"clean": 5.22, "with_it": 4.23}, "d_band_centre_of_the_bonded_atoms_when_clean_eV": -1.69, "largest_move_of_a_slab_atom_Å": 0.23, "wavenumbers_cm-1": "65 74 109 124 139 146 168 196 250 302 365 372 436 459 574 591 677 726 735 764 800 816 845 875 878 919 930 959 963 969 994 1039 1069 1178 1201 1207 1232 1267 1294 1355 1413 1478 2977 2989 2999 3015 3052 3063 3073 3076 3098", "poses_and_their_eV_above_it_on_the_structures_mesh": [["Ir to 2 Al and 2 Ir; C to 1 Ir (×2); C to 1 Al and 1 Ir", 0.0], ["Ir to 2 Al and 2 Ir; C to 1 Ir (×2)", 0.14], ["Ir to 2 Al and 2 Ir; C to 1 Ir; C to 1 Al", 0.36]], "structure_Å": "Ir1 0.00 0.00 1.73; C2 -0.52 0.86 3.63; H3 -0.01 1.82 3.68; H4 -0.31 0.18 4.47; C5 -1.71 0.75 2.89; H6 -2.42 -0.07 3.07; H7 -2.17 1.64 2.45; C8 1.35 -1.31 2.81; H9 1.80 -0.72 3.61; C10 2.20 -2.15 1.92; H11 3.25 -2.24 2.22; C12 1.46 -3.48 1.79; H13 1.96 -4.39 2.13; C14 0.08 -3.22 2.15; H15 -0.54 -4.02 2.58; C16 0.04 -1.89 2.82; H17 -0.68 -1.76 3.63; Al(s) 1.17 1.32 -0.03; Al(s) -0.87 -1.30 -0.10; Ir(s) 1.86 -1.21 -0.09; Ir(s) -1.51 1.27 -0.22; Al(s) 2.86 -3.71 -0.16; Ir(s) 0.23 -3.62 -0.05"}, "run_times": ["a search for a fragment's poses with the learned potential PET-MAD (81 atoms): 796 s on 16 vCPUs (Intel Xeon).", "relaxations with a learned potential, and not DFT (81 atoms): 23 s on one shared H100.", "rev-vdW-DF2 relaxation of a slab, 6 runs (64 to 81 atoms): 18 to 699 s each on 16 vCPUs (AMD EPYC, Intel Xeon).", "rev-vdW-DF2 single point on a slab, with a search for lower electronic states, 3 runs (64 to 81 atoms): 13 to 226 s each on 16 vCPUs (AMD EPYC).", "r²SCAN+rVV10 single point on a slab, with a search for lower electronic states, 2 runs (64 to 81 atoms): 79 to 93 s each on 16 vCPUs (AMD EPYC).", "optB88-vdW single point on a slab, with a search for lower electronic states, 2 runs (64 to 81 atoms): 30 to 92 s each on 16 vCPUs (AMD EPYC, Intel Xeon).", "RPBE single point on a slab, with a search for lower electronic states, 2 runs (64 to 81 atoms): 19 to 32 s each on 16 vCPUs (AMD EPYC).", "rev-vdW-DF2 force constants of an adsorbate by finite differences in the DFT code, 3 runs (81 atoms): 385 to 1,138 s each on 16 vCPUs (AMD EPYC, Intel Xeon)."]}